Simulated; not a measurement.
{"formula": "CoWO3F2", "space_group": "Cmcm", "property": "altermagnetism and spin splitting", "method": {"name": "r²SCAN+U (U = 2.3 eV on Co and 3 eV on W)", "program": "dft", "known_error": "Its classing of a given order agreed with a second analysis for all 137 antiferromagnets in our tests, so it is as sure as the calculated order and structure."}, "notes": ["The values leave out spin–orbit coupling.", "The remaining notes are on the crystal's structure and ground state.", "In our tests on oxides, the gap in r²SCAN with a U missed measured ones by 0.5 eV on average, and was about as often too wide as too narrow.", "r²SCAN+U can choose the wrong magnetic order, or give one to a crystal that really has none."], "structure": {"cell": {"a": 3.625, "b": 10.15, "c": 9.647}, "sites": [["Co", "4a", 0, 0, 0], ["W", "4c", 0, 0.2707, 0.25], ["O", "4c", 0, 0.8199, 0.25], ["O", "8f", 0, 0.1605, 0.1105], ["F", "8f", 0, 0.4319, 0.1072]], "relaxed_in": "r²SCAN+U (U = 2.3 eV on Co and 3 eV on W)", "starting_structure": "a calculated one from the Open Quantum Materials Database"}, "values": {"is_altermagnet": false, "largest_spin_moment_within_a_sphere_μB": 2.59, "best_other_order_less_best_altermagnet_meV_per_magnetic_atom": -2.3}, "ground_state": {"method": "r²SCAN+U", "program": "dft", "energy_above_hull_meV_per_atom": 17, "magnetic_order": "antiferromagnetic"}, "notes_on_the_results": {"notes": ["In the calculated order, spins are opposed in all of the Co–Co pairs at 3.62 Å and in all at 4.82 Å. The real crystal's pattern can be another.", "It isn't an altermagnet, since a translation takes one spin's atoms to the other's, which makes the two spins' bands the same at every k-point. Of the orders that were searched, the best altermagnet lies 2.3 meV per Co higher. That compares the best order of each sort on the structure and k-points of the search's rougher runs, and so leaves out what each gains by relaxing.", "The remaining notes are on the crystal's structure and ground state.", "The crystal's relaxation began in space group P2_1/m with 14 atoms in the primitive cell, and ended within 0.03 Å of the higher symmetry of space group Cmcm."]}}